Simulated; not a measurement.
{"formula": "Y2MgIr5B2", "space_group": "P4/mbm", "property": "orbital make-up of the electronic states", "method": {"name": "r²SCAN, with Löwdin's projections of the states", "program": "our DFT code", "known_error": "In our tests on 61 crystals, our DFT code and VASP agreed within 0.05 eV on a centre and 1 point on a share nine times in ten, but another choice of orbitals often changes a share by 10 to 60% of itself, and typically moves a centre by 0.1 eV, or by 0.3 for an early metal's d and 0.7 for a metal's p."}, "notes": ["Our DFT code projects the states on free atoms' orbitals, made orthogonal by Löwdin's method, and our own script averages over energy, so counts and shares are approximate.", "A shell's centre is the mean energy of the middle 80% of its filled states, over all its element's atoms, and its marks are the means around their 10% and 90% points. Its count includes its share of the bonds, so a formally empty shell has one too.", "Energies are from the Fermi level, and states are counted down to −12 eV, or −17 for Y 4d and B 2p. A shell may have gaps between its marks, so its centre is a mean and needn't be a level. Weight in a distant band can pull a mark far out, and the centre too.", "Densities of states are of both spins, and are converged to about 5%, except beside narrow peaks and in dips. Those at the Fermi level are averaged over about 0.1 eV, so beside a steep edge they take in its tail.", "The rest of the states lies in shells that aren't named, such as most elements' outer s, or in no orbital, as between the atoms. Most metals' empty p shells aren't projected on, so their neighbours' counts and shares take in part of that weight.", "The d shell of Y is wide enough to take in part of the neighbours' states, so its weight in the filled states and at the Fermi level can be too high.", "These states are calculated without spin–orbit coupling, which would split Ir 5d."], "values": {"filled_shells": {"Y 4d": {"electrons_per_atom": 2.2, "centre_eV": -3.23, "lower_mark_eV": -6.7, "upper_mark_eV": -0.7}, "Ir 5d": {"electrons_per_atom": 8.0, "centre_eV": -3.08, "lower_mark_eV": -5.7, "upper_mark_eV": -1.3}, "B 2p": {"electrons_per_atom": 2.5, "centre_eV": -4.88, "lower_mark_eV": -7.1, "upper_mark_eV": -1.4}}, "states_at_the_fermi_level_per_eV_per_atom": 0.29, "mean_states_per_eV_per_atom_in_ranges_from_the_fermi_level": {"−1.5 to 0 eV": 0.56, "−0.3 to 0 eV": 0.31, "0 to 0.3 eV": 0.3, "0 to 1.5 eV": 0.27}, "shares_at_the_fermi_level_percent": {"Ir 5d": 45, "Y 4d": 22, "B 2p": 11, "the rest": 22}, "states_at_the_fermi_level_per_eV_per_atom_of_its_element": {"Y 4d": 0.32, "Ir 5d": 0.26, "B 2p": 0.16}}, "structure": {"cell": {"a": 9.725, "c": 3.093}, "sites": [["Y", "4g", 0.1785, 0.6785, 0], ["Mg", "2a", 0, 0, 0], ["Ir", "2c", 0, 0.5, 0.5], ["Ir", "8j", 0.0681, 0.2245, 0.5], ["B", "4g", 0.3776, 0.8776, 0]], "relaxed_in": "r²SCAN", "starting_structure": "a calculated one from the Alexandria database"}, "ground_state": {"method": "r²SCAN", "program": "our DFT code", "energy_above_hull_meV_per_atom": 25, "magnetic_order": "none"}, "notes_on_the_results": {"notes": ["Within 1.5 eV of the Fermi level the density of states, per eV and atom and averaged over about 0.1 eV, is highest (1.12) at the lower end of that range. Within 1.5 eV of the Fermi level it is lowest (0.10) at +0.55 eV."]}, "run_times": {"this_property": ["Our DFT code, r²SCAN single point with density of states (20 atoms, 176 k-points, 1,029-point k-mesh for the density of states): 64 s on 16 vCPUs (Intel Xeon)."]}}